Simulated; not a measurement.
{"formula": "Ba2NiWO6", "space_group": "Fm-3m", "property": "lattice thermal conductivity", "of": {"temperature_K": 300}, "method": {"name": "the phonons' Boltzmann equation with three-phonon, four-phonon and isotope scattering but none by spins, and wave-like tunnelling between branches, on forces from r²SCAN+U", "program": "The DFT code, phono3py 4.13 and FourPhonon 1.3, with our own scripts for the force constants", "known_error": "In our test of r²SCAN near 300 K on 44 crystals that are bonded in three dimensions, it lay typically 13% above single crystals' measured values and 50% above polycrystals', and one in ten was off by a factor of 2. None of those was a metal or a magnet, or held hydrogen."}, "notes": ["The conductivity is a mean over directions, for the perfect lattice as it is at 0 K, whether or not that survives to this temperature.", "The force constants were fitted to the forces in 26 randomly displaced supercells, with Born charges found by perturbation theory with PBEsol+U, on the crystal as relaxed in that, with a U of 6.2 eV on Ni and 6.2 eV on W.", "The strongest bonds set the cubic forces' share, which says little of a loosely held atom.", "The carriers' medians are weighted by the heat that each mode carries, and that of the free path needn't be the product of the other two. These medians follow whichever modes still carry the heat, so more scattering can raise them.", "Branches are counted from the lowest at each wavevector.", "The phonons' mesh has 729 wavevectors, and a listed mode's share of the heat is that of all its equivalent wavevectors together. The modes nearest Γ also stand for the longer waves that the mesh misses, so their shares, and those of the lowest frequencies, depend on the mesh.", "Tunnelling between branches is in the conductivity, and is left out of the shares of the heat and of the medians.", "The grains' walls are taken to scatter every phonon.", "The heat capacity and the diffusivity too are the vibrations' alone.", "Wavevectors q are in the reciprocal axes of the conventional cell.", "The values leave out spin–orbit coupling.", "The remaining notes are on the crystal's structure and ground state.", "In our tests on oxides of divalent Mn or Ni, the gap in r²SCAN with a U was mostly too narrow, by up to 1.8 eV.", "r²SCAN+U can choose the wrong magnetic order, or give one to a crystal that really has none."], "values": {"conductivity_W_per_m_K": 6.2, "isotopically_pure_conductivity_W_per_m_K": 6.3, "conductivity_in_100_nm_grains_W_per_m_K": 4.4, "frequency_below_which_heat_is_carried_in_100_nm_grains_cm-1": {"50%": 87, "90%": 370}, "percent_of_heat_by_the_lowest_three_branches_in_100_nm_grains": 57, "lattice_thermal_diffusivity_mm2_per_s": 2.5, "isochoric_heat_capacity_MJ_per_m3_K": 2.53, "heat_carriers": {"median_free_path_nm": 27, "median_speed_km_per_s": 2.7, "median_lifetime_ps": 11, "percent_of_heat_capacity_that_carries_half_the_heat": 0.99}, "frequency_below_which_heat_is_carried_cm-1": {"50%": 74, "90%": 323}, "percent_of_heat_by_frequency_cm-1": {"0 to 50": 35, "50 to 100": 31, "100 to 150": 11, "150 to 200": 7, "200 to 250": 3, "250 to 300": 1, "300 to 350": 2, "350 to 400": 3, "400 to 450": 3, "over 450": 3}, "percent_of_heat_by_branch": {"1": 18, "2": 21, "3": 30, "4": 1, "5": 2, "6": 3, "7 to 30": 25}, "modes_that_carry_the_most_heat": [{"branch": 3, "at": "q = (1/9, 1/9, 1/9)", "equivalent_wavevectors": 8, "frequency_cm-1": 46, "speed_km_per_s": 5.6, "lifetime_ps": 31, "percent_of_heat": 10.3}, {"branch": 3, "at": "q = (1/3, 1/9, 1/9)", "equivalent_wavevectors": 24, "frequency_cm-1": 81, "speed_km_per_s": 4.8, "lifetime_ps": 12, "percent_of_heat": 6.1}, {"branch": 3, "at": "q = (2/9, 2/9, 0)", "equivalent_wavevectors": 12, "frequency_cm-1": 71, "speed_km_per_s": 5.0, "lifetime_ps": 15, "percent_of_heat": 4.4}, {"branch": 1, "at": "q = (2/9, 0, 0)", "equivalent_wavevectors": 6, "frequency_cm-1": 31, "speed_km_per_s": 3.2, "lifetime_ps": 57, "percent_of_heat": 4.3}, {"branch": 2, "at": "q = (2/9, 0, 0)", "equivalent_wavevectors": 6, "frequency_cm-1": 31, "speed_km_per_s": 3.2, "lifetime_ps": 57, "percent_of_heat": 4.3}, {"branch": 2, "at": "q = (2/9, 2/9, 0)", "equivalent_wavevectors": 12, "frequency_cm-1": 43, "speed_km_per_s": 3.1, "lifetime_ps": 26, "percent_of_heat": 3.1}, {"branch": 3, "at": "q = (2/9, 2/9, 2/9)", "equivalent_wavevectors": 8, "frequency_cm-1": 87, "speed_km_per_s": 4.7, "lifetime_ps": 19, "percent_of_heat": 3.0}, {"branch": 2, "at": "q = (1/3, 1/9, 1/9)", "equivalent_wavevectors": 24, "frequency_cm-1": 48, "speed_km_per_s": 2.8, "lifetime_ps": 15, "percent_of_heat": 2.6}], "heat_capacity_weighted_anharmonic_linewidth_percent_of_frequency": 1.4, "cubic_forces_at_classical_thermal_displacements_percent_of_harmonic": 16, "four_phonon_percent_of_heat_carrying_phonons_scattering": 6, "tunnelling_percent_of_conductivity": 5}, "structure": {"cell": {"a": 8.087}, "sites": [["Ba", "8c", 0.25, 0.25, 0.25], ["Ni", "4a", 0, 0, 0], ["W", "4b", 0.5, 0.5, 0.5], ["O", "24e", 0.2615, 0, 0]], "relaxed_in": "r²SCAN+U (U = 2.4 eV on Ni and 3 eV on W)", "starting_structure": "a measured one from the Crystallography Open Database"}, "ground_state": {"method": "r²SCAN+U", "program": "dft", "energy_above_hull_meV_per_atom": 0, "magnetic_order": "antiferromagnetic"}, "notes_on_the_results": {"notes": ["The forces are those of the antiferromagnetic state that was calculated, at 0 K. Its spins then have less symmetry than the crystal, so the fit averages the force constants over their domains, and misses the harmonic forces by 1.2%. Heat that the spins carry is left out, and so is their scattering of phonons. That scattering would lower the lattice's part, above all where the spins are disordered. In our test at 300 K, MnF₂, MnO and MnTe, and NiO and Fe₂O₃ with a U, came out at 0.7 to 1.4 times their measured conductivities, but Cr₂O₃ at 3.4 times.", "The conductivity would be 7% higher without four-phonon scattering, and unchanged in the relaxation-time approximation.", "Our own correction for the longest sound waves, which phono3py's mesh samples poorly, gives 13% of the conductivity.", "Tunnelling isn't calculated again for the mean values without four-phonon scattering, with one isotope of each element and in grains, but is held at 0.28 W/(m K).", "By the fitted force constants, the lowest optical mode at Γ is 124 cm⁻¹, with 100% of its kinetic energy on Ba; and the lowest mode of the waves that double the cell, at L, is 78 cm⁻¹, moving the atoms mostly across the wavevector, with 60% of its kinetic energy on Ba and 31% on W.", "A separate calculation of its harmonic spectrum, by frozen waves, found no imaginary mode at its own wavevectors."]}, "run_times": {"this_property": ["Drawing of randomly displaced supercells: 1 s on 4 vCPUs (AMD EPYC).", "r²SCAN+U single point, 30 runs (spin-polarised): from 19 s (60 atoms, 6 k-points) to 70 s (100 atoms, 2×2×2 k-mesh) on 16 vCPUs (AMD EPYC), summing to 19 min.", "PBEsol+U single point, 2 runs (20 atoms, spin-polarised): 6 s (32 k-points) and 36 s (196 k-points) on 4 vCPUs (Intel Xeon).", "PBEsol+U relaxation (20 atoms, 32 k-points, spin-polarised, 5 steps): 25 s on 4 vCPUs (Intel Xeon Platinum 8259CL).", "PBEsol+U single point with band energies, 3 runs (20 atoms, 196 k-points, spin-polarised): from 47 s (bands at 22 k-points) to 63 s (bands at 47 k-points) on 4 vCPUs (Intel Xeon), summing to 2.7 min.", "PBEsol+U DFPT permittivity and Born charges with their ground state (20 atoms, 32 k-points, 144-point k-mesh for the field's response in a reduced basis, spin-polarised): 2.1 min on 16 vCPUs (AMD EPYC).", "phono3py and FourPhonon, phonon Boltzmann transport with three-phonon scattering and randomly sampled four-phonon processes, after a fit of force constants to given forces (10 atoms, 729 three-phonon q-points): 54 s on 16 vCPUs (AMD EPYC).", "Together these used 6.2 vCPU-hours."]}}